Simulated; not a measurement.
{"formula": "K2Sn(NH2)6", "space_group": "R-3", "property": "point defect", "of": {"defect": "Ni on Sn's site"}, "method": {"name": "r²SCAN supercell at one k-point, searched from several starting structures in PBEsol, corrected for its size, and set against HSE06's band edges", "program": "VASP 6.6.1, with our DFT code for the band edges and the permittivity, and pydefect 0.10.1 for the correction", "known_error": "Twenty-nine levels of Ti to Cu, nearly all in tetrahedral semiconductors, were 0.2 eV from measured ones on average, but both in gaps of over 3.5 eV were 0.8 too high; formation energies were 0.5 eV off for Schottky and Frenkel pairs, nearly all in halides, and a like calculation of neutral oxygen vacancies was 0.8 eV off."}, "notes": ["Charges from +2 to −4 were calculated, in a supercell of 84 atoms whose images lie 9.9 Å apart. There, at one mean-value k-point, away from Γ, VASP relaxed 35 defect structures with PBEsol, and then, with r²SCAN, the best at each charge that the defect held. A relaxation stops, often at its first step in the second functional, once it is predicted to gain under 4 meV more in the first or 8 meV in the second, and that gain is counted. One that runs out of steps may have up to 50 meV left. The size correction (after Kumagai and Oba) uses a static permittivity of 4.7 to 5.3 by axis.", "Only the nearest neighbours are listed, so longer bonds may be left out.", "The remaining notes are on the crystal's structure and ground state.", "The gap in r²SCAN is typically 20 to 30% too narrow, by our tests."], "caution": "Some of these results are doubtful; see the notes after them.", "structure": {"cell": {"a": 6.317, "c": 20.026}, "sites": [["K", "6c", 0, 0, 0.178], ["Sn", "3a", 0, 0, 0], ["N", "18f", 0.003, 0.2795, 0.0657], ["H", "18f", 0.0421, 0.7636, 0.2957], ["H", "18f", 0.0692, 0.5534, 0.2584]], "relaxed_in": "r²SCAN", "starting_structure": "a calculated one from the Materials Project"}, "values": {"stable_charges": null, "transition_levels": null, "formation_energy_with_fermi_level_at_valence_band_top_eV": null, "formation_energy_with_fermi_level_in_mid_gap_eV": null}, "ground_state": {"method": "r²SCAN", "program": "our DFT code", "energy_above_hull_meV_per_atom": 0, "magnetic_order": "none"}, "notes_on_the_results": {"notes": ["The band edges are HSE06's, by our DFT code, 3.8 eV apart. Aligned by the mean electrostatic potential, HSE06's valence-band top lies 0.60 eV below r²SCAN's, and its conduction-band bottom 0.27 eV above r²SCAN's, whose gap is 2.96 eV with the supercell's settings. These values leave out spin–orbit coupling, which hardly changes the ground state's gap. Unless it is said below, a deep level stays put while those edges move, so its depth changes by that edge's shift.", "The defect's levels aren't settled, since at a charge of −1 and −4 a run didn't finish or didn't settle.", "The study goes on without counting those runs of the defect, so none of the numbers below is settled. That leaves no calculated state at a charge of −4, though one there may be stable. It may lie far lower, so any formation energy below may be far too high, and any charge beyond those that were calculated is a guess. As the Fermi level rises through the gap, the defect's charge goes from +1 to 0, then −1, then −2. (+1/0) lies 0.39 eV above the valence-band top and 3.45 eV below the conduction-band bottom. (0/−1) lies 3.58 eV above the valence-band top and 0.26 eV below the conduction-band bottom. (−1/−2) lies 3.75 eV above the valence-band top and 0.08 eV below the conduction-band bottom.", "At a charge of −2, it has 4 N at 1.94 Å and 10 H at 2.33 to 2.79 Å, where Sn had 6 N at 2.19 Å and 12 H at 2.67 Å (of which 2 N are now 3.39 to 3.72 Å away and 2 H are now 3.61 to 4.22 Å away), and 2 H atoms have moved 1.4 to 1.7 Å off their sites. At a charge of −1, with one unpaired electron and 75% of the atoms' spin on one Ni, it has 6 N at 1.99 to 2.30 Å and 12 H at 2.41 to 2.67 Å, where Sn had 6 N at 2.19 Å and 12 H at 2.67 Å. At a charge of 0, it has 6 N at 1.96 Å and 12 H at 2.39 to 2.44 Å, where Sn had 6 N at 2.19 Å and 12 H at 2.67 Å. At a charge of +1, with one unpaired electron and 72% of the atoms' spin on one Ni, it has 5 N at 1.88 to 2.06 Å and 11 H at 2.38 to 2.57 Å, where Sn had 6 N at 2.19 Å and 12 H at 2.67 Å (of which 1 N is now 2.76 Å away and 1 H is now 3.28 Å away), and lies 0.4 Å off the site, and one N atom has moved 2.1 Å off its site, and two N have formed a bond of 1.45 Å.", "Formation energy, not settled: 2.22 eV with the Fermi level in mid-gap (1.83 eV at the valence-band top and 1.88 eV at the conduction-band bottom), with chemical potentials, counted from the elements at 0 K, of −0.38 eV for Ni and −0.04 eV for Sn, in equilibrium with solid K₆Sn₂₅ from the Materials Project, solid K(NH₃)₂NH₂ from the Materials Project, solid KSn from the Materials Project and solid Ni₆Sn₅ from our own calculations. By these energies the crystal can't form from H₂ and N₂ at 1000 K and 1 bar (−0.71 eV for H and −1.03 eV for N), so the growth that needs the least of those gases is taken, whether or not it is the best.", "At a charge of +1 the defect can capture an electron from the conduction-band bottom, which frees 3.45 eV. Its luminescence isn't settled, since its levels aren't, so these numbers are only for information. The atoms then rearrange, by 10.7 amu^½ Å in mass-weighted distance, and give 3.12 eV to phonons, so the emission peaks at 0.32 eV. Of that relaxation, 0.35 eV is the correction for the cell's size, mostly for the ions' polarisation beyond it. The motion and its forces are only those within the cell. An atom moves by 1.5 Å or more, so that distance is too long if a like site lies nearer. By the forces that set off that motion, the phonons' mean energy is 22 meV, and so the Huang–Rhys factor is 145. That makes the band 0.61 eV wide at half its height in the cold, and 0.97 eV at 300 K. The two states' parabolas cross 0.01 eV up, which is the classical barrier to capture without light. Any error in HSE06's gap passes into these energies.", "At a charge of −1 and −4 at least one starting structure didn't settle, or rearranged the whole cell, and is left out. Where Ni has a partly filled d or f shell, its levels are less sure, since r²SCAN misplaces such a shell. That near the conduction-band bottom, and at so high a charge, (−1/−2) may not lie in the gap at all, given the error of the correction for the cell's size. (+1/0) lies inside r²SCAN's own valence band, and is in the gap only if it really stays put while that edge moves to HSE06's."]}, "run_times": {"this_property": ["Our DFT code, r²SCAN single point (21 atoms, 50 k-points): 6 s on 4 vCPUs (AMD EPYC).", "Our DFT code, HSE06 single point (21 atoms, 50 k-points): 31 s on 16 vCPUs (AMD EPYC).", "Our DFT code, r²SCAN single point with band energies (21 atoms, 98 k-points, bands at 4 k-points): 9 s on 4 vCPUs (AMD EPYC).", "Our DFT code, r²SCAN DFPT Γ-point phonons, permittivity and Born charges with their ground state (21 atoms, 81 k-points, further k-points of its own for the field's response): 32 s on 16 vCPUs (AMD EPYC).", "pydefect, finite-size charge corrections, 40 runs: 2 to 3 s each on 4 vCPUs (AMD EPYC), summing to 95 s.", "Its runs, timed or not, include those on the perfect crystal, and any on an element, but not those behind its hull of competing phases."]}}